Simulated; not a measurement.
{"formula": "ZrAu4", "space_group": "Pnma", "property": "pair of antisites", "of": {"defect": "Au and Zr on each other's sites", "charge": 0}, "method": {"name": "r²SCAN supercell, relaxed in a fixed cell", "program": "dft", "known_error": "It wasn't checked against measurement; in our tests larger cells changed it by up to 0.52 eV, and may change it by more where the two atoms aren't neighbours or leave their sites."}, "notes": ["Two nearby atoms of unlike elements, from among Au and Zr, were exchanged in a supercell of 80 atoms that repeats every 10.1 Å, and all atoms were relaxed in the fixed cell.", "An element's sites are numbered in the order in which the structure lists them.", "The values leave out spin–orbit coupling."], "structure": {"cell": {"a": 5.073, "b": 4.926, "c": 14.461}, "sites": [["Zr", "4c", 0.1563, 0.25, 0.0982], ["Au", "4c", 0.1564, 0.25, 0.2985], ["Au", "4c", 0.1611, 0.25, 0.4996], ["Au", "4c", 0.1607, 0.25, 0.8991], ["Au", "4c", 0.1769, 0.25, 0.6965]], "relaxed_in": "r²SCAN", "starting_structure": "a calculated one from the Materials Project"}, "values": {"energy_to_exchange_two_nearby_atoms_eV": 1.36}, "ground_state": {"method": "r²SCAN", "program": "dft", "energy_above_hull_meV_per_atom": 0, "magnetic_order": "none"}, "notes_on_the_results": {"notes": ["The cheapest pair is Au4–Zr (2.97 Å), whose exchange takes 1.36 eV.", "The mean distance to the atoms that were nearest to each site goes from 2.95 to 2.95 Å with Zr on Au4's site (11 Au and 1 Zr, which end at 2.85 to 3.33 Å) and from 2.94 to 2.96 Å with Au on Zr's site (11 Au and 1 Zr, which end at 2.83 to 3.10 Å).", "A learned potential (PET-OMat) gave DFT its first guesses, and found no other low minimum by pushing the atoms around this pair, leaving aside any in which it goes back. Also relaxed: Au3–Zr (2.94 Å), 0.90 eV higher; Au3–Zr (2.88 Å), 1.00 eV higher. That comparison is only on the relaxation's coarser k-points. Further pairs were relaxed only with that potential, which puts Au1–Zr (2.94 Å), Au1–Zr (2.90 Å), Au2–Zr (2.93 Å) and 2 more higher, though it can misrank them."]}, "run_times": {"this_property": ["The learned potential PET-OMat, relaxations of a supercell with an antisite pair (80 atoms, 8 defect positions): 43 s on 16 vCPUs (AMD EPYC).", "r²SCAN relaxation in a fixed cell, 5 runs (80 atoms, 18 k-points): from 2.3 min (4 steps) to 17 min (spin-polarised, 5 steps) on 16 vCPUs (Intel Xeon), summing to 33 min.", "r²SCAN single point, 7 runs: from 40 s (20 atoms, 384 k-points) to 8.7 min (80 atoms, 96 k-points) on 16 vCPUs, summing to 38 min.", "r²SCAN single point (20 atoms, 72 k-points): 29 s on 4 vCPUs (Intel Xeon).", "Together these used 19 vCPU-hours.", "Its runs, timed or not, include those on the perfect crystal."]}}